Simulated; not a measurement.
{"material": "amorphous In₅₈Si₂₅Mg₁₇ oxide", "nominal_atomic_percent": {"In": 22.83, "Mg": 6.69, "O": 60.63, "Si": 9.84}, "how_its_cells_were_made": "The learned potential PET-MAD-S 1.6 cooled 6 melts of about 101 atoms (starting temperature 3500 to 4200 K) at 78 to 92 K/ps, with its pressure corrected to DFT's, to 45% of their starting temperature, and then to 300 K in a few ps. VASP, in r²SCAN+rVV10 without spin, then relaxed each glass's atoms and volume at 0 K. Springs kept the hot anions from pairing. So fast a quench leaves more disorder than a real glass has, and the composition may really crystallise or unmix.", "cells": 6, "density": {"method": "The volume that VASP's r²SCAN+rVV10 gave after the learned potential's quench.", "known_error": "It was 4% from the measured density (root mean square) in 45 oxide glasses and dense films.", "g_per_cm3": 5.31}, "thermal_conductivity": {"method": "Calculated by the harmonic theory of Allen and Feldman, in r²SCAN+rVV10 without spin, by our plane-wave PAW DFT code. That relaxed each cell's atoms again at its volume, to 0.003 eV/Å, and found its force constants by perturbation theory, at 500 eV and Γ. They were interpolated to 4×4×4 wavevectors, with the long-ranged forces of the Born charges. A mode's diffusivity sums its couplings to the others by the heat flux, and we gave that sum's delta function a Gaussian's standard deviation of 1.1 to 1.2 meV, which is four spacings of the lower half of the modes. The modes have Bose–Einstein statistics, and the structure is frozen at every temperature. Anharmonicity, the long free paths of sound waves, any electrons' heat and a film's interfaces are left out.", "known_error": "It usually reads low, and it failed its check on films. For about 55 bulk oxide glasses at room temperature, it gave a median 0.8 of the measured value, and 0.65 to 1.1 for eight in ten. About a quarter of those were measured as diffusivities, which we multiplied by our own heat capacities. For 19 oxide and nitride films the median was 0.8 too, but that range was 0.5 to 1.6, and it predicted the changes between one laboratory's films no better than assuming none. In–Zn and In–Ga–Zn oxides read 0.45 to 0.75, and no oxide of Hf or Zr could be checked. Other temperatures are nearly unchecked, and the cold values can be much lower still, as Si₃N₄'s was at 100 K.", "numerical_tests": "In tests on three to fourteen oxide cells each, other k-points, a higher cutoff or HSE06 moved the value at 300 K by under 2%. Twice the atoms moved Al₂O₃'s by 2%, and SiO₂'s by −1 ± 8%. VASP's force constants, with our own sum, agreed within 3% in two cells.", "at_300_k_w_per_m_k": 0.701, "its_standard_error_over_the_cells": 0.02, "by_cell_at_300_k_w_per_m_k": {"1": 0.678, "2": 0.712, "3": 0.636, "4": 0.681, "5": 0.752, "6": 0.747}, "thermal_diffusivity_at_300_k_mm2_per_s": 0.293, "by_temperature_w_per_m_k": {"100 K": 0.385, "150 K": 0.512, "200 K": 0.599, "250 K": 0.659, "300 K": 0.701, "400 K": 0.754, "500 K": 0.783, "600 K": 0.801}}, "minimum_thermal_conductivity": {"method": "Cahill and Pohl's formula, for comparison, with the speeds of sound from Voigt's averages of VASP's r²SCAN+rVV10 elastic constants. For those a learned potential proposed how the ions follow a strain.", "known_error": "For about 75 oxides and nitrides, the value at 300 K was a median 1.0 times the measured one, and 0.7 to 1.6 for eight in ten. Such cells' Young's moduli average about a fifth under the measured ones, so the speeds are probably a tenth low.", "longitudinal_and_transverse_speeds_km_per_s": [5.37, 2.81], "at_300_k_w_per_m_k": 0.99, "at_high_temperature_w_per_m_k": 1.1}, "thermodynamics": {"method": "Our harmonic sums over the same r²SCAN+rVV10 modes of our DFT code, at constant volume.", "known_error": "They weren't checked against measurements. They leave out anharmonicity, expansion, the glass transition and the configurational entropy.", "heat_capacity_j_per_g_k": {"100 K": 0.187, "150 K": 0.28, "200 K": 0.353, "250 K": 0.409, "300 K": 0.451, "400 K": 0.507, "500 K": 0.54, "600 K": 0.562}, "vibrational_entropy_at_300_k_j_per_k_and_mole_of_atoms": 19.0, "zero_point_energy_mev_per_atom": 74.6}, "vibrations": {"method": "Our sums over the same harmonic r²SCAN+rVV10 modes and Allen–Feldman diffusivities of our DFT code, with the cells pooled. A participation ratio is 1 where all atoms share a mode's energy equally.", "known_error": "They weren't checked against measurements. In four cells of various glasses, VASP's wavenumbers agreed within about 5 cm⁻¹ (root mean square). So small a cell describes the lowest band poorly, and overstates a localised mode's participation ratio.", "columns": ["per cent of the modes", "their mean diffusivity in mm²/s", "per cent of the conductivity at 300 K", "their mean participation ratio at Γ", "per cent of the infrared intensity at Γ, by the Born charges of every cell"], "by_wavenumber_per_cm": {"0 to 100": [8.7, 0.556, 22.7, 0.21, 0.9], "100 to 200": [18.5, 0.378, 31.5, 0.32, 5.6], "200 to 300": [15.0, 0.26, 16.4, 0.38, 10.0], "300 to 400": [13.8, 0.223, 11.5, 0.33, 12.8], "400 to 500": [12.8, 0.209, 8.6, 0.29, 16.5], "500 to 600": [12.2, 0.199, 6.6, 0.27, 13.3], "600 to 700": [5.2, 0.107, 1.3, 0.11, 4.4], "700 to 800": [2.1, 0.028, 0.1, 0.04, 3.4], "800 to 900": [4.3, 0.054, 0.3, 0.08, 10.1], "900 to 1000": [5.7, 0.138, 0.8, 0.11, 16.9], "1000 to 1100": [1.8, 0.122, 0.2, 0.06, 6.1]}}, "dielectric_response": {"method": "Perturbation theory in r²SCAN+rVV10 by our DFT code, on a shifted 2×2×2 mesh, with the ions' part from the harmonic modes at Γ. One soft mode can dominate that part in a cell, so these are medians over every cell.", "known_error": "These weren't themselves checked against measurements. In 356 oxide cells both constants were a median 2% above those of a method in VASP, whose static constant erred by about 25% against measured oxides. That one was 1.6 to 1.8 times too high for five of nine films with much La or Zr, and only 0.4 to 0.6 of the four highest measured constants, those of Nb₂O₅, SrTa₂O₆, LaLuO₃ and a bismuth borate.", "electronic_dielectric_constant": 3.58, "static_dielectric_constant": 11.6, "mean_born_charges_e": {"In": 3.22, "Mg": 2.09, "O": -1.95, "Si": 3.18}}, "run_times": ["r²SCAN+rVV10 relaxation, perturbation theory with a field and Allen–Feldman sums in our DFT code, 6 runs (99 to 104 atoms): 458 to 671 s each on 16 vCPUs (AMD EPYC)."]}